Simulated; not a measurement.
{"formula": "C18H20Ag2N8", "space_group": "P-1", "property": "relaxed structure and formation energy", "method": {"name": "r²SCAN+rVV10", "program": "dft", "known_error": "On molecular and organic crystals with hydrogen in our tests, none with a Hubbard U, it put 14 formation energies 0.1 eV per atom below their measured enthalpies, and made volumes 5% too small, on average. Its competing phases and elements may have used any of our builds. Put on one zero, their energies agreed within 0.13 meV per atom in nine of ten, but about one magnetic run in fifty ended in another state."}, "notes": ["The hull is built from a list of measured and predicted phases of these elements, in the same method. Most of those were relaxed by a learned potential and then loosely by DFT, which in a few left the potential's cell as it was.", "In our tests the cohesive energies of 22 transition metals missed by 0.4 eV per atom on average, and a compound carries its elements' errors in proportion.", "The formation energy leaves out zero-point energy, which matters with so much hydrogen, and in our tests those of compounds rich in N–H bonds lay 0.06 to 0.19 eV per atom below their measured enthalpies.", "The cohesive energy is relative to free atoms, and not to free molecules.", "An organic compound can lie far above the hull and still keep, since its bonds change only over high barriers.", "The groups are judged by their atoms' distances, and leave out bonds to metals.", "A label such as C1 counts that element's sites, in the structure's order.", "The formation energy is relative to fcc Ag, graphite, N₂ molecules and H₂ molecules.", "Our list of phases has no other structure of this formula, so none was compared.", "In a crystal of molecules, the gap in r²SCAN+rVV10 was typically 35 to 45% narrower than by G₀W₀ in our tests."], "caution": "Some of these results are doubtful; see the notes after them.", "structure": {"cell": {"a": 6.706, "b": 6.786, "c": 10.917, "alpha": 93.57, "beta": 96.48, "gamma": 70.72}, "sites": [["Ag", "2i", 0.2819, 0.0482, 0.4212], ["C", "2i", 0.0451, 0.6424, 0.0873], ["C", "2i", 0.1006, 0.2004, 0.5583], ["C", "2i", 0.146, 0.3013, 0.9862], ["C", "2i", 0.1918, 0.4432, 0.0737], ["C", "2i", 0.2283, 0.8068, 0.8244], ["C", "2i", 0.2163, 0.6345, 0.7311], ["C", "2i", 0.3928, 0.9304, 0.2563], ["C", "2i", 0.3958, 0.3822, 0.151], ["C", "2i", 0.5991, 0.4164, 0.3468], ["N", "2i", -0.0326, 0.2916, 0.6199], ["N", "2i", 0.4013, 0.4455, 0.2675], ["N", "2i", 0.4284, 0.8698, 0.1565], ["N", "2i", 0.4323, 0.7357, 0.8986], ["H", "2i", 0.0827, 0.7532, 0.1536], ["H", "2i", 0.1034, 0.8427, 0.8862], ["H", "2i", 0.0677, 0.6824, 0.6715], ["H", "2i", 0.262, 0.5361, 0.3018], ["H", "2i", 0.2591, 0.1461, 0.9778], ["H", "2i", 0.2148, 0.9498, 0.7777], ["H", "2i", 0.2235, 0.4954, 0.7788], ["H", "2i", 0.4425, 0.7746, 0.9911], ["H", "2i", 0.5829, 0.5611, 0.4007], ["H", "2i", 0.622, 0.2911, 0.4112]], "relaxed_in": "r²SCAN+rVV10", "before_relaxation": {"source": "a measured one from the Crystallography Open Database", "space_group": "P-1", "cell": {"a": 6.693, "b": 7.276, "c": 11.498, "alpha": 89.96, "beta": 87.32, "gamma": 68.07}, "sites": [["Ag", "2i", 0.2505, 0.0333, 0.3866], ["C", "2i", 0.0079, 0.6357, 0.0822], ["C", "2i", 0.153, 0.1773, 0.5448], ["C", "2i", 0.1589, 0.3121, 0.9922], ["C", "2i", 0.1691, 0.4471, 0.0743], ["C", "2i", 0.2736, 0.7925, 0.811], ["C", "2i", 0.301, 0.6333, 0.7228], ["C", "2i", 0.3252, 0.9199, 0.2201], ["C", "2i", 0.3497, 0.3907, 0.1535], ["C", "2i", 0.4846, 0.4254, 0.3433], ["N", "2i", 0.0816, 0.2686, 0.625], ["N", "2i", 0.3131, 0.4547, 0.2616], ["N", "2i", 0.357, 0.8606, 0.1272], ["N", "2i", 0.4572, 0.725, 0.8863], ["H", "2i", 0.0131, 0.7265, 0.1377], ["H", "2i", 0.1401, 0.8208, 0.8572], ["H", "2i", 0.1862, 0.6799, 0.6688], ["H", "2i", 0.197, 0.523, 0.286], ["H", "2i", 0.2654, 0.1855, 0.9872], ["H", "2i", 0.2672, 0.9129, 0.7722], ["H", "2i", 0.2908, 0.5185, 0.7617], ["H", "2i", 0.434, 0.754, 0.952], ["H", "2i", 0.4561, 0.547, 0.3873], ["H", "2i", 0.4875, 0.3227, 0.3977]]}}, "values": {"formation_energy_eV_per_atom": 0.01, "energy_above_hull_meV_per_atom": 216, "cohesive_energy_eV_per_atom": 4.79, "band_gap_eV": 2.83, "gap_is_direct": true, "least_direct_gap_eV": 2.83, "density_g_per_cm3": 2.01, "volume_Å3_per_atom": 9.7, "magnetic_order": "none", "covalent_groups_of_non_metals_per_formula_unit": {"C14H20N4": 1, "CN": 4}, "dimensions_of_bonding": 0, "is_polar": false, "nearest_neighbours_Å": {"N–H": 1.03, "C–H": 1.08, "C–N": 1.16, "C–C": 1.38, "Ag–C": 2.04}, "neighbours": {"Ag": "2 C at 2.04 Å (165° apart) and 1 Ag at 3.11 Å", "C1 and C3": "1 H at 1.08 Å and 2 C at 1.38 to 1.40 Å (C–C–C 120°)", "C2 and C7": "1 N at 1.16 Å and 1 Ag at 2.04 Å (N–C–Ag 168 to 171°)", "C4": "3 C (2 at 1.40 and 1 at 1.47 Å)", "C5 and C9": "2 H at 1.09 to 1.10 Å (108 to 109° apart), 1 N at 1.46 Å and 1 C at 1.51 to 1.52 Å (N–C–C 108 to 110°)", "C6": "2 H at 1.09 Å (108° apart) and 2 C at 1.51 and 1.52 Å (C–C–C 109°)", "C8": "2 N at 1.32 Å (122° apart) and 1 C at 1.47 Å", "N1 and N3": "1 C at 1.16 Å", "N2 and N4": "1 H at 1.03 Å and 2 C at 1.32 to 1.46 Å (C–N–C 121 to 123°)", "H1, H2, H3, H5, H6, H7, H9 and H10": "1 C at 1.08 to 1.10 Å", "H4 and H8": "1 N at 1.03 Å, facing 1 N at 1.86 to 1.88 Å (N–H···N 173°)"}, "lowest_mixture_of_other_formulas": [{"formula": "NH3", "space_group": "P2_13", "share_of_atoms": 0.5, "formation_energy_eV_per_atom": -0.365, "structure_is_from": "the Materials Project"}, {"formula": "C", "share_of_atoms": 0.354}, {"formula": "C3H6N6", "space_group": "P2_1/c", "share_of_atoms": 0.104, "formation_energy_eV_per_atom": -0.23}, {"formula": "Ag", "share_of_atoms": 0.042}], "energy_above_that_mixture_meV_per_atom": 216}, "measured": ["The calculation began from the structure of COD 2218613 (Jiang et al., Acta Crystallographica E, 2008, doi:10.1107/S1600536808015791).", "Measured: volume 10.81 Å³/atom (273 K, diffraction)."], "notes_on_the_results": {"notes": ["DFT reaches this structure both by itself and after a learned potential has taken the relaxation's first steps. No distortion of lower symmetry was looked for, except any that an order of spins or orbitals brings, so the crystal may be unstable against one.", "The crystal's relaxation moved far from the starting structure.", "Its volume ends 10% smaller and its cell's b ends 7% shorter than in the measured structure from which it began. The calculation leaves out thermal and zero-point expansion.", "The strongest bonds, judged by their lengths, form separate C₁₄H₂₀N₄ and Ag₂C₄N₄ groups, and the shortest contact between those is N–H at 1.86 Å. Between atoms other than H it is N–N at 2.88 Å.", "No moments survive from a start with parallel spins.", "The band gap is direct, at the zone-boundary point k = (0, 0.5, 0). The conduction bands are as low at the zone-boundary point k = (0, 0.5, −0.5), to within 0.01 eV. Here k is in the reciprocal axes of the conventional cell."]}, "run_times": {"relaxation_and_ground_state": ["The learned potential PET-MAD, first guess at the structure, which DFT may not use (48 atoms): 34 s on 4 vCPUs (AMD EPYC).", "r²SCAN+rVV10 single point, 2 runs (48 atoms, 18 k-points, spin-polarised): 11 to 12 s each on 16 vCPUs (AMD EPYC).", "r²SCAN+rVV10 relaxation, 5 runs (48 atoms): from 10 s (24 k-points, 2 steps) to 39 s (18 k-points, 17 steps) on 16 vCPUs (AMD EPYC), summing to 1.8 min.", "r²SCAN+rVV10 single point with band energies, 2 runs (48 atoms, 24 k-points): 9 s (bands at 23 k-points) and 19 s (bands at 92 k-points) on 16 vCPUs (AMD EPYC).", "Together these used 44 vCPU-minutes."]}}